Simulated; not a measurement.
{"formula": "K2Y4Cu4S9", "space_group": "C2/m", "property": "spin–orbit splittings at the band edges", "method": {"name": "r²SCAN with spin–orbit coupling", "program": "dft", "known_error": "In our tests on 11 semiconductors with no atom heavier than tellurium, r²SCAN's split-off energies were typically 5% under the measured ones (in Carrier and Wei, arXiv:cond-mat/0403409), while its gaps are usually too narrow, and its spin splittings have had only one test against measurement (Sakano et al., arXiv:1205.3005)."}, "notes": ["The bands, and so the gap, were made self-consistent with spin–orbit coupling, with no atom moved.", "The crystal has an inversion, which with time reversal keeps every level twofold, so no band's spins are split.", "Coordinates of k are in the reciprocal axes of the conventional cell.", "The remaining notes are on the crystal's structure and ground state.", "r²SCAN puts Cu's and Ag's filled d levels too high, so such a compound's gap is typically 0.6 to 1.1 eV too narrow, and can close."], "values": {"r²SCAN_gap_without_the_coupling_eV": 1.06, "r²SCAN_gap_with_the_coupling_eV": 1.06, "valence_top_at": "Γ", "conduction_bottom_at": "zone-boundary point k = (1, 0, 0)", "valence_spin_splitting_meV": 0, "valence_spin_splitting_coefficient_α_eV_Å": 0, "conduction_spin_splitting_meV": 0, "conduction_spin_splitting_coefficient_α_eV_Å": 0}, "structure": {"cell": {"a": 13.697, "b": 3.939, "c": 15.871, "beta": 109.64}, "sites": [["K", "4i", 0.0281, 0, 0.7687], ["Y", "4i", 0.234, 0, 0.6047], ["Y", "4i", 0.3451, 0, 0.9459], ["Cu", "4i", 0.2462, 0, 0.2285], ["Cu", "4i", 0.4323, 0, 0.5396], ["S", "2a", 0, 0, 0], ["S", "4i", 0.1363, 0, 0.425], ["S", "4i", 0.3005, 0, 0.1039], ["S", "4i", 0.3486, 0, 0.7785], ["S", "4i", 0.3904, 0, 0.3732]], "relaxed_in": "r²SCAN", "starting_structure": "a guess, made by putting other elements into another crystal's structure, and relaxing or resizing it with learned potentials"}, "ground_state": {"method": "r²SCAN", "program": "dft", "energy_above_hull_meV_per_atom": 4, "magnetic_order": "none"}, "notes_on_the_results": {"notes": ["Without the coupling, neither edge is a threefold level that lies clear of the other bands, so no split-off energy is given."]}, "run_times": {"this_property": ["r²SCAN+SOC single point with band energies (19 atoms, 36 k-points, with a search for the band edges over many further k-points): 25 s on 16 vCPUs (Intel Xeon)."]}}